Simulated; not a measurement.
{"material": "amorphous MgSrO₂ on monolayer WSe₂", "family": "amorphous insulators on monolayer channels", "design": {"channel": "WSe2", "host": "Sr", "guest": "Mg", "share": 0.5, "nitrogen": 0}, "what": "one cell of amorphous MgSrO₂", "formula": "Mg29Sr29O58", "method": "Quenched from the melt with the learned potential PET-MAD, which also gave the vibrations, and relaxed with its cell in r²SCAN (our DFT code). The gap with vibrations is from one snapshot, so its difference from the gap at rest is noisy. A gap is at Γ. It passes over one filled level for every 20 anions, and up to as many empty ones that are spread over fewer than ten atoms. The optical permittivity is from r²SCAN in VASP.", "check_against_measurements": {"summary": "This method failed its check, against 20 barriers for holes by photoemission on MoS₂ and WS₂ of one or more layers. A change of insulator was 1.31 eV off (root mean square), where 0.5 was allowed and predicting no change gives 1.28. The values were 1.0 eV off, and the worst, one each of TiO₂ and ZnO, 2.5 eV. Three changes of channel on silica were 0.95 eV off, against 0.57. Six conduction edges by internal photoemission were from 0.4 eV too low to 1.4 eV too high. These figures are from before hydrogen was tethered to the anions in the melt. The channel's gap, which the barrier for electrons subtracts, is unchecked, as are the density, the permittivity and the bonds.", "properties": {}}, "caveats": ["By our own rule, a cell is partly crystallised if its cations' strongest Bragg peak is over half a perfect crystal's. Glassy ones have 0.15 to 0.4 of it, and some lie between.", "The hybrid's gaps of these glasses can miss those of real films by about 2 eV either way. Silica's is 9.9 eV against a measured 8.9 (Afanas'ev and Stesmans, 2000)."], "quench_ps": 14.1, "partly_crystallised": false, "density_g_cm3": 3.825, "optical_permittivity_zz": 3.155, "gap_ev": {"r2scan": 2.939, "hse06": 3.866, "dielectric_dependent_pbe0": 5.173, "dielectric_dependent_pbe0_with_vibrations": 5.144}, "cations": {"Mg": {"anions_around": 4.103, "median_bond_angstrom": 1.989}, "Sr": {"anions_around": 5.621, "median_bond_angstrom": 2.535}}, "largest_force_left_ev_angstrom": 0.042, "structure_from_learned_potential": {"lattice_angstrom": [[12.199, 0.0, 0.0], [0.0, 12.199, 0.0], [0.0, 0.0, 12.199]], "sites_fractional": [["O", 0.2729, 0.8638, 0.7054], ["O", 0.7384, 0.6282, 0.777], ["Sr", 0.4308, 0.7444, 0.7398], ["O", 0.1161, 0.7983, 0.8919], ["Mg", 0.3722, 0.6935, 0.4987], ["Mg", 0.503, 0.5, 0.6655], ["Mg", 0.5626, 0.987, 0.1692], ["Mg", 0.9638, 0.5305, 0.1177], ["O", 0.0271, 0.0434, 0.7825], ["Sr", 0.262, 0.2326, 0.9739], ["O", 0.1615, 0.8215, 0.1365], ["Mg", 0.9765, 0.8869, 0.805], ["Sr", 0.5773, 0.1263, 0.4224], ["O", 0.7454, 0.7759, 0.2758], ["Mg", 0.1712, 0.7434, 0.7469], ["Sr", 0.9914, 0.7574, 0.0383], ["Mg", 0.6598, 0.7284, 0.1484], ["O", 0.7113, 0.0534, 0.2067], ["O", 0.7007, 0.1437, 0.5985], ["Mg", 0.9034, 0.7638, 0.3311], ["O", 0.9594, 0.2497, 0.3386], ["Mg", 0.2409, 0.7721, 0.0047], ["Sr", 0.1636, 0.4976, 0.9584], ["Mg", 0.7169, 0.4614, 0.7762], ["Sr", 0.0199, 0.0706, 0.3822], ["O", 0.1099, 0.0809, 0.0108], ["Mg", 0.0023, 0.3816, 0.2667], ["Sr", 0.9291, 0.0179, 0.0767], ["O", 0.9345, 0.9207, 0.2698], ["O", 0.5772, 0.9786, 0.9983], ["O", 0.4593, 0.1692, 0.5796], ["O", 0.4551, 0.1836, 0.0299], ["O", 0.4021, 0.656, 0.3481], ["Mg", 0.056, 0.0975, 0.6324], ["O", 0.5109, 0.6449, 0.5788], ["O", 0.3319, 0.3992, 0.9104], ["O", 0.698, 0.4617, 0.9391], ["O", 0.4778, 0.2609, 0.3322], ["O", 0.8143, 0.9148, 0.6917], ["Mg", 0.4924, 0.8427, 0.0244], ["Sr", 0.2142, 0.9751, 0.8555], ["Sr", 0.3099, 0.2553, 0.6792], ["Sr", 0.5731, 0.7841, 0.3908], ["Sr", 0.6952, 0.7242, 0.6199], ["O", 0.3625, 0.4392, 0.6197], ["O", 0.8832, 0.8859, 0.9395], ["Sr", 0.2506, 0.0227, 0.1322], ["O", 0.6815, 0.9455, 0.443], ["Mg", 0.026, 0.1545, 0.9006], ["O", 0.6451, 0.5693, 0.1826], ["Sr", 0.4391, 0.6039, 0.165], ["Mg", 0.0086, 0.3498, 0.7293], ["Sr", 0.2994, 0.1623, 0.3858], ["O", 0.9432, 0.6545, 0.2094], ["O", 0.1819, 0.1594, 0.5531], ["O", 0.4356, 0.0448, 0.2477], ["Sr", 0.1838, 0.8656, 0.5209], ["O", 0.0772, 0.7404, 0.3719], ["Mg", 0.3665, 0.5522, 0.887], ["Mg", 0.7105, 0.4543, 0.0974], ["O", 0.8635, 0.412, 0.754], ["Sr", 0.3958, 0.4419, 0.421], ["O", 0.2662, 0.2201, 0.1775], ["Mg", 0.4772, 0.0834, 0.9077], ["O", 0.0126, 0.9714, 0.5424], ["O", 0.6961, 0.3758, 0.3727], ["O", 0.4111, 0.4238, 0.2064], ["O", 0.9578, 0.2296, 0.6332], ["Sr", 0.4152, 0.9874, 0.6377], ["O", 0.6398, 0.3163, 0.1272], ["O", 0.5808, 0.8838, 0.6903], ["O", 0.527, 0.8236, 0.1862], ["Mg", 0.4291, 0.2058, 0.1857], ["Mg", 0.6919, 0.9769, 0.6002], ["Sr", 0.0341, 0.6246, 0.5294], ["O", 0.8646, 0.4153, 0.1591], ["Mg", 0.9184, 0.8527, 0.5837], ["O", 0.0695, 0.3075, 0.8743], ["O", 0.9911, 0.4949, 0.3822], ["O", 0.5071, 0.5644, 0.8186], ["Sr", 0.3467, 0.8504, 0.2857], ["Mg", 0.0907, 0.8606, 0.2694], ["Mg", 0.5808, 0.2189, 0.6802], ["Sr", 0.9334, 0.6034, 0.7839], ["Mg", 0.6362, 0.6095, 0.9016], ["Mg", 0.2382, 0.5308, 0.6589], ["Mg", 0.5639, 0.374, 0.2584], ["O", 0.6107, 0.7367, 0.9885], ["O", 0.6013, 0.173, 0.8344], ["O", 0.0147, 0.7661, 0.6874], ["Sr", 0.7011, 0.8744, 0.8667], ["Mg", 0.7673, 0.9355, 0.3037], ["O", 0.1089, 0.47, 0.1747], ["O", 0.348, 0.1137, 0.8161], ["Mg", 0.2548, 0.3745, 0.2209], ["O", 0.8691, 0.165, 0.9533], ["O", 0.3142, 0.6318, 0.0167], ["Sr", 0.8303, 0.1185, 0.7513], ["Sr", 0.7831, 0.2484, 0.254], ["O", 0.2522, 0.6127, 0.7949], ["Mg", 0.0775, 0.6007, 0.2878], ["Sr", 0.7837, 0.3233, 0.5557], ["O", 0.2305, 0.3578, 0.3768], ["O", 0.0887, 0.4653, 0.6531], ["Sr", 0.8876, 0.3638, 0.9499], ["Sr", 0.7914, 0.5495, 0.3248], ["O", 0.3473, 0.8905, 0.9863], ["O", 0.9751, 0.5619, 0.9672], ["Sr", 0.5204, 0.3477, 0.938], ["Sr", 0.0814, 0.334, 0.4927], ["Sr", 0.6761, 0.1514, 0.0188], ["O", 0.3901, 0.8576, 0.4769], ["O", 0.62, 0.3835, 0.6756], ["O", 0.8563, 0.7283, 0.4903], ["O", 0.23, 0.6664, 0.5696], ["O", 0.1863, 0.9779, 0.3251]]}, "structure_after_r2scan": {"lattice_angstrom": [[12.184, 0.11, 0.06], [0.11, 12.121, -0.062], [0.06, -0.062, 12.271]], "sites_fractional": [["O", 0.2693, 0.8653, 0.7048], ["O", 0.7381, 0.6341, 0.7788], ["Sr", 0.4304, 0.7487, 0.7329], ["O", 0.1147, 0.7984, 0.8932], ["Mg", 0.3709, 0.6898, 0.4963], ["Mg", 0.5064, 0.5029, 0.6615], ["Mg", 0.5571, 0.9911, 0.1705], ["Mg", 0.9658, 0.5282, 0.1188], ["O", 0.0314, 0.0415, 0.784], ["Sr", 0.2634, 0.2317, 0.9726], ["O", 0.1559, 0.8211, 0.1355], ["Mg", 0.9865, 0.8847, 0.813], ["Sr", 0.5834, 0.1397, 0.4242], ["O", 0.7427, 0.7728, 0.2798], ["Mg", 0.1705, 0.7435, 0.7461], ["Sr", 0.9883, 0.7555, 0.0416], ["Mg", 0.657, 0.7257, 0.1536], ["O", 0.7065, 0.0542, 0.2087], ["O", 0.7068, 0.147, 0.5983], ["Mg", 0.9008, 0.7629, 0.3343], ["O", 0.9619, 0.2486, 0.3402], ["Mg", 0.2388, 0.7673, 0.005], ["Sr", 0.163, 0.4933, 0.9485], ["Mg", 0.7178, 0.4641, 0.7756], ["Sr", 0.0122, 0.0674, 0.3871], ["O", 0.1128, 0.082, 0.0101], ["Mg", 0.0067, 0.3795, 0.2691], ["Sr", 0.9346, 0.0179, 0.0778], ["O", 0.9302, 0.9199, 0.2722], ["O", 0.5759, 0.9782, 0.9974], ["O", 0.4666, 0.1739, 0.5841], ["O", 0.4554, 0.1847, 0.0299], ["O", 0.3975, 0.6481, 0.3458], ["Mg", 0.0635, 0.0963, 0.6355], ["O", 0.515, 0.6464, 0.5726], ["O", 0.3343, 0.3929, 0.8912], ["O", 0.6964, 0.4644, 0.9393], ["O", 0.4741, 0.2661, 0.3319], ["O", 0.8057, 0.9163, 0.6899], ["Mg", 0.4938, 0.8428, 0.0264], ["Sr", 0.2189, 0.9734, 0.8597], ["Sr", 0.3161, 0.2625, 0.6866], ["Sr", 0.5701, 0.7834, 0.3939], ["Sr", 0.6957, 0.7298, 0.6204], ["O", 0.3667, 0.4427, 0.6153], ["O", 0.8836, 0.8871, 0.9404], ["Sr", 0.2493, 0.0226, 0.1345], ["O", 0.6734, 0.9479, 0.4439], ["Mg", 0.0282, 0.1542, 0.9005], ["O", 0.6405, 0.5653, 0.189], ["Sr", 0.4352, 0.5994, 0.1619], ["Mg", 0.011, 0.3485, 0.7288], ["Sr", 0.298, 0.1609, 0.382], ["O", 0.9423, 0.6528, 0.2121], ["O", 0.1915, 0.157, 0.5592], ["O", 0.4273, 0.0484, 0.2466], ["Sr", 0.1827, 0.8641, 0.5214], ["O", 0.0779, 0.7394, 0.3731], ["Mg", 0.3657, 0.5504, 0.8798], ["Mg", 0.712, 0.4558, 0.0972], ["O", 0.8661, 0.4148, 0.7544], ["Sr", 0.3956, 0.4396, 0.42], ["O", 0.2605, 0.2218, 0.1743], ["Mg", 0.4824, 0.0865, 0.9044], ["O", 0.0128, 0.9716, 0.5472], ["O", 0.6962, 0.3689, 0.3701], ["O", 0.4128, 0.4123, 0.1862], ["O", 0.962, 0.2283, 0.6322], ["Sr", 0.4066, 0.9947, 0.6333], ["O", 0.6462, 0.3153, 0.1248], ["O", 0.5732, 0.8893, 0.6907], ["O", 0.5244, 0.8255, 0.1888], ["Mg", 0.4239, 0.216, 0.1833], ["Mg", 0.6848, 0.9811, 0.6008], ["Sr", 0.0345, 0.6245, 0.5306], ["O", 0.8663, 0.4147, 0.1588], ["Mg", 0.9175, 0.8548, 0.5892], ["O", 0.0706, 0.307, 0.8731], ["O", 0.99, 0.4933, 0.385], ["O", 0.5068, 0.5713, 0.814], ["Sr", 0.3442, 0.8495, 0.287], ["Mg", 0.088, 0.8588, 0.2707], ["Mg", 0.5866, 0.224, 0.6818], ["Sr", 0.9334, 0.6049, 0.7863], ["Mg", 0.6337, 0.6119, 0.9008], ["Mg", 0.2387, 0.5308, 0.6572], ["Mg", 0.5665, 0.3731, 0.2545], ["O", 0.6146, 0.7352, 0.9953], ["O", 0.605, 0.1786, 0.8356], ["O", 0.0141, 0.7663, 0.69], ["Sr", 0.7024, 0.8708, 0.8671], ["Mg", 0.7609, 0.9346, 0.304], ["O", 0.11, 0.4692, 0.1758], ["O", 0.3509, 0.1103, 0.8164], ["Mg", 0.2523, 0.3769, 0.2177], ["O", 0.872, 0.1645, 0.9558], ["O", 0.31, 0.6227, 0.0145], ["Sr", 0.834, 0.1146, 0.7495], ["Sr", 0.7891, 0.2466, 0.2488], ["O", 0.2483, 0.611, 0.7938], ["Mg", 0.0757, 0.5986, 0.29], ["Sr", 0.7897, 0.3226, 0.5543], ["O", 0.2298, 0.36, 0.3732], ["O", 0.0911, 0.4634, 0.6527], ["Sr", 0.8859, 0.3645, 0.9482], ["Sr", 0.7901, 0.5468, 0.3266], ["O", 0.3461, 0.8836, 0.9902], ["O", 0.9744, 0.5606, 0.9688], ["Sr", 0.5203, 0.3494, 0.947], ["Sr", 0.0848, 0.3319, 0.4936], ["Sr", 0.6787, 0.1477, 0.0196], ["O", 0.3859, 0.8545, 0.4758], ["O", 0.6257, 0.3877, 0.6719], ["O", 0.8574, 0.7294, 0.4932], ["O", 0.2299, 0.6662, 0.5703], ["O", 0.1815, 0.9774, 0.3255]]}, "run_times": ["r²SCAN and HSE06 on the channel in our DFT code, 2 runs (3 to 12 atoms): 24 to 45 s each on 16 vCPUs (AMD EPYC, Intel Xeon).", "melt, quench and vibrations of the glass with PET-MAD, 6 runs (116 atoms): 2,060 to 2,735 s each on 4 vCPUs (AMD EPYC).", "r²SCAN relaxation of the glass in our DFT code, 6 runs (116 atoms): 131 to 851 s each on 16 vCPUs (AMD EPYC).", "levels of the glass in our DFT code, once with HSE06 and twice with dielectric-dependent PBE0, 6 runs (116 atoms): 345 to 571 s each on 16 vCPUs (AMD EPYC, Intel Xeon).", "melt and quench of the film with PET-MAD, 16 runs (148 atoms): 2,002 to 3,001 s each on 4 vCPUs (AMD EPYC).", "relaxation of the sheet on the film with PET-MAD and D3, 16 runs (184 atoms): 338 to 1,171 s each on 4 vCPUs (AMD EPYC, Intel Xeon).", "r²SCAN+rVV10 relaxation of the stack in our DFT code, 16 runs (184 atoms): 111 to 440 s each on 16 vCPUs (AMD EPYC, Intel Xeon)."]}